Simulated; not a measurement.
{"film": "amorphous InGaZnO₄ of low density (5.24 g/cm³)", "defect": "an oxygen vacancy", "method": "Plane-wave PAW DFT in VASP 6.6.1, with the potentials In_d, Ga_d_GW, Zn, O and H, at 450 eV, in a periodic amorphous cell of about 72 metal atoms, made self-consistent at the one k-point (¼, ¼, ¼). Each run begins with a rough one in PBEsol, which in a charged cell gives a BRMIX warning, as it starts from neutral atoms. Every run is a single point at a structure that r²SCAN relaxed in our DFT code, in a cell that a learned potential had quenched. A defect's structure is a minimum from a search about one site. It needn't be the lowest there, nor its charge the stable one. The cell has one defect for about 100 O, and a uniform background cancels any charge. Its O are matched to the perfect film's by the least movement, which also names any vacant site, and a distance from the defect is from the nearest of that site and its H. r²SCAN and LAK are meta-GGAs, and HSE06 is a screened hybrid. A quadrupole coupling, as NMR sees it, is C_Q = eQV_zz/h, where V_zz is the largest principal value in size of the electric field gradient at the nucleus, with the atoms at rest and no spin. η is that tensor's asymmetry, from 0 to 1, and near 1 the sign of C_Q means little. Q is 2.85783 for ²H, −25.58 for ¹⁷O, 772 for ¹¹⁵In, 107 for ⁷¹Ga and 122 for ⁶⁷Zn, in mb (Pyykkö, Mol. Phys. 116, 1328, 2018), the last good to 8%. The cores are frozen, so their polarisation is left out. The atoms described are any H, any hydroxyl's O, the nearest metal to any H on metal and, where electrons are trapped, the nearby metal or pair of metals whose spheres gain most s electrons in r²SCAN. Beside an H, those must also match the metals that hold the electrons in our DFT code. If that leaves no O or no metal, the most changed one is added, which is that within 4 Å whose 1s level the defect moves most, up or down. In, Ga and Zn count as bonded to O within 2.65, 2.35 and 2.5 Å, and to H within 2.45, 2.2 and 2.25, and H to O within 1.3.", "film's_making": "The film is modelled by 8 cubic, periodic and stoichiometric cells of 168 atoms, with no surface and no hydrogen of their own. A learned potential cooled each from a melt, at 10 K/ps from 1,900 to 700 K, in a swollen box that it then released, which left it less dense, with wider voids. r²SCAN relaxed the cells to zero pressure, though a cube keeps a shear stress of about 1 GPa, and aged them: it put a vacancy (neutral, and +2) or a proton at each O, or a hydride beside each metal atom, relaxed, undid that and relaxed again, and kept any form that was over 0.04 eV lower with no O–O or metal–metal bond. A wider search can still find lower ones. A sputtered or ALD film isn't made so, and its structure may differ.", "known_errors": "Against PySCF's r²SCAN with all electrons in 11 small molecules, the gradients at In, Ga and Zn were on average 10 to 12% too small with the usual potentials, and 2 to 4% with semicore ones, which free the next s and p shells. With either they were about 4% too small at O, and 3% too large at H. In four cells of amorphous InGaZnO₄, semicore potentials raised In's by 10%, Ga's by 9% and Zn's by 4%. No value here is corrected for that. In five defects' cells with the usual potentials, a cutoff of 600 eV or four k-points moved an element's in r²SCAN by under 1% on average. No larger cell was tried, and no second code has repeated a film.", "lab_check": "Against seven measured couplings of Zn, Ga and O in crystalline oxides and hydroxides, r²SCAN's median miss was 20%, which misses our bar of 15%, LAK's 20% and HSE06's 18%. r²SCAN's were 20 to 26% too small at three Ga, 43% at the one Zn, and up to 17% too large at three O. With semicore potentials, which we tried afterwards, its median miss was 18%. We found none at In or H, or in a film.", "series": "Quadrupole couplings: oxygen vacancies in amorphous InGaZnO₄ of low density (5.24 g/cm³)", "cell": {"name": "cell 5, site 92", "atoms_with_no_defect": "In24 Ga24 Zn24 O96", "side_Å": 13.19, "film's_density_g/cm³": 5.24}, "charge": "+2", "metals_about_the_vacant_site_in_the_perfect_film": "InGaZn2", "atoms_within_4_Å_of_the_defect_or_described_below,_by_their_numbers_in_this_cell,_xyz_in_Å": "the vacant site: 0.00 0.00 0.00; In 3: 1.17 1.60 1.07; Zn 64: -0.56 1.28 -1.92; Zn 55: -1.24 -1.99 0.73; O 155: 0.15 -0.51 -2.52; O 148: 0.31 -2.67 -0.20; O 161: 0.53 2.59 -0.77; Ga 34: 1.21 -1.91 -1.57; O 159: -1.09 2.14 1.47; O 160: -2.46 -0.61 1.36; O 119: -2.29 1.65 -0.98; O 86: 1.46 0.02 2.62; O 112: 2.65 -0.78 -1.43; Zn 60: -3.05 1.29 0.84; O 115: 3.17 1.54 0.46; Zn 66: 0.10 -1.04 3.50; O 117: -0.61 -2.75 2.54; In 15: -1.37 3.57 -0.04", "nuclei": [{"nucleus": "¹⁷O of atom 159", "is": "the most changed O within 4 Å", "neighbours_(and_how_many_O_each_metal_has)": "Ga at 1.88 Å (4 O), In at 2.10 Å (6 O), Zn at 2.22 Å (5 O), In at 2.36 Å (5 O)", "from_the_defect_Å": 2.82, "in_the_perfect_film": "Ga at 1.82 Å (4 O), Zn at 1.99 Å (5 O), In at 2.05 Å (6 O)", "moved_from_there_Å": 0.5, "in_the_perfect_film_in_r²SCAN": {"C_Q_MHz": -4.18, "η": 0.92}, "C_Q_MHz": {"r²SCAN": 2.66, "LAK": 2.58, "HSE06": 2.73}, "η": {"r²SCAN": 0.69, "LAK": 0.58, "HSE06": 0.75}}, {"nucleus": "¹¹⁵In of atom 3", "is": "the most changed metal within 4 Å", "neighbours": "O at 2.09, 2.11, 2.19, 2.23 and 2.36 Å; nearest metal Ga at 2.90 Å", "from_the_defect_Å": 2.26, "in_the_perfect_film": "O at 2.08, 2.10, 2.10, 2.26 and 2.30 Å; nearest metal Ga at 2.92 Å", "moved_from_there_Å": 0.24, "in_the_perfect_film_in_r²SCAN": {"C_Q_MHz": -195, "η": 0.74}, "C_Q_MHz": {"r²SCAN": 287, "LAK": 280, "HSE06": 302}, "η": {"r²SCAN": 0.44, "LAK": 0.44, "HSE06": 0.43}}], "other_atoms_within_4_Å": {"columns": "the atom (and its neighbours), its distance from the defect in Å, C_Q in MHz in the perfect film in r²SCAN, the same here in r²SCAN, LAK and HSE06, and η here in r²SCAN", "rows": ["Zn 64 (4 O, was 5 O) 2.38 13.3 10.6 10.7 10.9 0.41", "Zn 55 (4 O, was 5 O) 2.45 -17.0 -22.5 -22.6 -23.9 0.44", "O 155 (InGa2Zn) 2.57 -2.64 4.24 3.96 4.35 0.31", "O 148 (InGaZn2) 2.70 3.41 4.38 4.04 4.57 0.69", "O 161 (In2GaZn) 2.76 -2.17 -2.89 -2.77 -2.96 0.68", "Ga 34 (4 O) 2.76 24.4 -26.8 -26.8 -27.9 0.35", "O 160 (InGaZn2) 2.87 -3.07 3.27 3.10 3.37 0.81", "O 119 (InGaZn2) 2.99 3.97 4.08 3.85 4.21 0.19", "O 86 (InGaZn) 3.00 4.46 5.61 5.37 5.73 0.51", "O 112 (In2Ga) 3.11 5.76 6.07 5.64 6.37 0.38", "Zn 60 (5 O) 3.41 19.5 17.9 18.3 18.0 0.92", "O 115 (In3) 3.56 6.33 6.64 6.07 6.93 0.14", "Zn 66 (4 O) 3.65 -23.0 -25.3 -25.6 -26.2 0.89", "O 117 (In2Zn3, was In2Zn2) 3.80 -1.91 -1.71 -1.68 -1.74 0.76", "In 15 (6 O) 3.83 -270 -286 -285 -302 0.71"]}, "run_times": ["r²SCAN ground state, with core levels and field gradients, in VASP, 2 runs (167 to 168 atoms): 444 to 764 s each on 16 vCPUs (AMD EPYC, Intel Xeon).", "LAK ground state, with core levels and field gradients, in VASP (167 atoms): 926 s on 16 vCPUs (AMD EPYC).", "HSE06 ground state, with core levels and field gradients, in VASP (167 atoms): 2,719 s on 16 vCPUs (AMD EPYC)."]}